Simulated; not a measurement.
{"formula": "Na6CoS4", "space_group": "P6_3mc", "property": "electric field gradients and quadrupole couplings", "method": {"name": "r²SCAN", "program": "dft", "known_error": "In our tests on 74 crystals, none a known magnet or with a U, 83 quadrupole couplings lay typically 10% from the measured ones, but small ones can be far off, and in four salts with nearly degenerate d orbitals Fe's Mössbauer splittings were mostly 1.6 to 3 times too large."}, "notes": ["The gradients are for atoms at rest. Vzz is the tensor's principal value of largest size. A coupling is the size of eQVzz/h, for the isotope's tabulated quadrupole moment Q (Stone, IAEA, INDC(NDS)-0833, 2021). A site's number counts its element's sites in the structure's order.", "The gradients are those of the magnetic state, whose order, uneven filling of the orbitals or slight distortion can give a site a gradient or an asymmetry that the structure's symmetry forbids. Where it makes a site's atoms differ, the largest is given. An NQR line leaves out the hyperfine field of that order, which would split it.", "The remaining notes are on the crystal's structure and ground state.", "r²SCAN can choose the wrong magnetic order, or give one to a crystal that really has none."], "caution": "Some of these results are doubtful; see the notes after them.", "values": {"sites": {"Na1": {"Vzz_1e21_V_per_m2": 0.88, "asymmetry": 0.95, "Vzz_axis": "at 82° to its shortest bond (to S)", "isotope": "23Na", "quadrupole_coupling_size_MHz": 2.22, "highest_NQR_line_MHz": 1.27}, "Na2": {"Vzz_1e21_V_per_m2": -0.39, "asymmetry": 0.12, "Vzz_axis": "at 72° to its shortest bond (to S)", "isotope": "23Na", "quadrupole_coupling_size_MHz": 0.972, "highest_NQR_line_MHz": 0.487}, "Co": {"Vzz_1e21_V_per_m2": -0.34, "asymmetry": 0.1, "isotope": "59Co", "quadrupole_coupling_size_MHz": 3.46, "highest_NQR_line_MHz": 0.741}, "S1": {"Vzz_1e21_V_per_m2": 2.74, "asymmetry": 0.0, "isotope": "33S", "quadrupole_coupling_size_MHz": 4.59, "highest_NQR_line_MHz": 2.3}, "S2": {"Vzz_1e21_V_per_m2": 3.61, "asymmetry": 0.22, "isotope": "33S", "quadrupole_coupling_size_MHz": 6.05, "highest_NQR_line_MHz": 3.05}}}, "structure": {"cell": {"a": 8.859, "c": 6.85}, "sites": [["Na", "6c", 0.1472, 0.8528, 0], ["Na", "6c", 0.4696, 0.5304, 0.3273], ["Co", "2b", "1/3", "2/3", 0.7115], ["S", "2b", "1/3", "2/3", 0.0507], ["S", "6c", 0.1893, 0.8107, 0.6044]], "relaxed_in": "r²SCAN", "starting_structure": "a measured one from the Crystallography Open Database"}, "ground_state": {"method": "r²SCAN", "program": "dft", "energy_above_hull_meV_per_atom": 0, "magnetic_order": "antiferromagnetic"}, "notes_on_the_results": {"notes": ["Where the asymmetry is near 1, Vzz's sign and axis say little.", "The remaining notes are on the crystal's structure and ground state.", "Without a U, the gap in r²SCAN of a compound with moments on an open d shell can be several times too narrow."]}, "run_times": {"this_property": ["r²SCAN single point with electric field gradients (44 atoms, 108 k-points, spin-polarised): 1.9 min on 16 vCPUs (AMD EPYC)."]}}